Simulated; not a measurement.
{"property": "core-level binding energies and their shifts (XPS)", "surface": "bare anatase TiO₂(101)", "species": "SiHCl3 (trichlorosilane), adsorbed whole. 2 of its Cl are each bonded to 1 Ti of the surface.", "structure_from": "r²SCAN+rVV10 in our DFT code relaxed it, after a search with a learned potential. It's the lowest structure found in which the adsorbate stays whole, but the search also met a lower product of a reaction. In that functional it lies at -0.72 eV from the clean slab and the free adsorbate.", "series": ["Core levels after adsorption of the chlorosilanes on bare anatase TiO₂(101), changing the number of Cl", "Core levels after adsorption of SiHCl3 on bare oxides, changing the oxide"], "slab": "The slab was cut from the bulk crystal, with 4 corrugated layers, of which the lowest is held. Its back is bare and relaxed. Here its cell has 96 O, 48 Ti, Si, H and 3 Cl in all, on 1.16 nm², which makes 0.86 of the added species per nm².", "definition": "A binding energy is the energy that takes one electron out of that atom's core shell, with the other electrons relaxed and the nuclei held, as in the main line of an X-ray photoelectron spectrum (XPS). It counts from the clean face's vacuum level, with the substrate's own lines held where they are on the clean face, as spectra are aligned in practice. A measured spectrum counts from the sample's Fermi level, and so lies several eV lower, so it's the distances between the lines here, the substrate's included, that compare with one. A shift is this line less the other, so that a positive one is a higher binding energy. Its initial-state part is the change in the depth of the shell's Kohn–Sham level without a hole, and its final-state part is the rest, which is negative where the hole is better screened. Satellites, multiplets and vibrations are left out.", "method": "Plane-wave PAW DFT in VASP 6.6.1, in r²SCAN, HSE06 and PBEsol, all on that one structure, with a cutoff of 450 eV, real-space projectors, Gaussian smearing of 0.05 eV, the Γ point, and the Coulomb kernel cut off across the vacuum. The PAW files are O, Ti_sv, Si_GW, H and Cl_GW. Each energy is the difference of two self-consistent total energies, with and without the hole (ΔSCF). The hole is spherical and has no spin, and the rest of the core is frozen. The runs have no spin. The electron leaves the slab. Our own classical correction turns the thin slab, with a hole in every cell, into a thick solid with one hole. It treats the hole as a charge in a layered dielectric (after Komsa and Pasquarello, Phys. Rev. Lett. 110, 095505, 2013), whose permittivity is the slab's own answer to a field in r²SCAN. With a hole the bands' fillings are held, with few or no empty bands, so VASP's warnings of too few bands and of their order are expected. The energy is minimised until a step gains under 3 meV, or for at most 16 steps (twice, if those still gain over 30), in PBEsol from the ground state's orbitals, and then in each other functional from the last one's. That aims at the state which grows out of the ground state, though where the hole pulls an empty level down, electrons can drift into it. Charges are Bader's, from critic2, and count the hole's own. They're only a rough guide to a shift, since a hole makes its atom's basin swell, and the border between two atoms of one element moves easily. So a species' gain of Bader electrons overstates what the hole draws from the slab, most of all where its atom is bonded to the surface. A bond here is a distance within about 0.4 Å of the sum of two covalent radii.", "scale": "The calculation gives only differences, so each functional is made to match one measured line of each element, which no shift depends on: Si 2p3/2 at 107.1 eV in SiH4 gas (our estimate from the 107.3 eV that Ozaki et al., 2016 give for Si 2p, which we take for the doublet's centre); Cl 2p3/2 at 207.39 eV in HCl gas (as given by Beach, 1985); Ti 2p3/2 at 453.8 eV from the Fermi level in titanium (as given by the X-Ray Data Booklet), with HSE06 made to match r²SCAN on TiCl4 gas instead; O 1s at 539.9 eV in H2O gas (as given by Ozaki et al., 2016). ", "known_errors": "Our lab check was on OH, water and small molecules on oxides, half of them on TiO₂. r²SCAN missed 14 measured shifts between two lines of one element in one sample by 0.30 eV on average, or 11% of their mean size (HSE06 by 0.31 eV and PBEsol by 0.29 eV), and by 1.1 at most, and had the right sign in 14 of the 14 of 0.2 eV or more. It missed 4 distances between lines of unlike elements by 0.34 eV on average, or 0.16% (HSE06 by 0.26 eV and PBEsol by 0.53 eV), and by 0.5 at most. That met our own marks. It had no case like this one, with such a species on this sort of substrate, so these values' errors may be larger. A transition metal's own line in a compound is less sure: r²SCAN missed 6 measured shifts of Ti, Cr, Fe and Co between gases by 0.45 eV on average, or 18% (HSE06 by 0.30 eV). The scale of Ti is set in a metallic crystal, and carries over to other materials less well. On such scales r²SCAN's binding energies of gases were off from measurements by -0.1 to +0.1 eV for Sn, -1.2 to -0.3 eV for Ti, -1.1 to -0.3 eV for Cr, +0.3 to +0.4 eV for Fe and +0.2 to +0.9 eV for Co (at most 0.3%), and no other element was tested. A distance between such a line and another element's has that error too, and shifts between like compounds should be surer. On the molecules by which we chose the PAW files, r²SCAN's shifts differed on average from those of all-electron PySCF, whose whole core relaxes, by 0.18 eV for Si (7%; 6 molecules; 0.11 eV in the final-state part alone), 0.09 eV for Cl (3%; 7 molecules; 0.03 eV in the final-state part alone), 0.09 eV for Ti (3%; 3 molecules; 0.10 eV in the final-state part alone) and 0.03 eV for O (2%; 8 molecules; 0.05 eV in the final-state part alone). In tests on a few insulators and semiconductors, a line moved by 0.03 eV on average and 0.16 at most with the holes twice as far apart, at the same coverage (21 holes, in PBEsol); by 0.03 eV on average and 0.10 at most with a thicker slab (9 holes, in PBEsol); by 0.01 eV on average and 0.08 at most with a finer k-mesh (15 holes, in PBEsol); by 0.03 eV on average and 0.13 at most with a cutoff of 600 eV and exact projectors (9 holes, in r²SCAN). Between our thin slabs of one compound, the distance of the substrate's own lines from each other varies by up to about 0.4 eV (0.7 in SrTiO₃). No shift of a surface species from a free molecule was checked against measurements, and such a one also has the error of the face's vacuum level. The lines are for this coverage, and include the field of the species in the other cells. In three PBEsol tests outside metals, a quarter of the coverage moved a line by 0.14 to 0.37 eV, or 14 to 27% of the species' change to the vacuum level. A line also depends on its structure: bonds 0.02 Å shorter moved one molecule's Hf 4f by 0.22 eV.", "substrate": {"about": "Its own lines are of a hole on one atom near the clean slab's middle, which is only 6 Å under its outermost atoms, moved by their initial-state shifts to the mean of that element's atoms there.", "binding_energy_eV": {"Ti 2p3/2": {"r²SCAN": 463.4, "HSE06": 463.7, "PBEsol": 462.98}, "O 1s": {"r²SCAN": 535.58, "HSE06": 535.64, "PBEsol": 535.67}}, "electronic_permittivity_in_the_slab's_middle_in_r²SCAN": 5.3, "change_of_the_vacuum_level_from_the_clean_face's_in_r²SCAN_eV": -0.32}, "lines": [{"line": "Si 2p3/2", "atom": "Si1", "which_is": "Si in SiHCl3, bonded to H and 3 Cl", "atoms_like_it_with_itself": 1, "bond_lengths_ang": {"H": [1.46], "Cl": [2.02, 2.05, 2.05]}, "height_over_the_clean_face's_outermost_heavy_atom_ang": 2.5, "binding_energy_eV": {"r²SCAN": 108.93, "HSE06": 109.04, "PBEsol": 108.69}, "shifts": [{"from": "free SiHCl3's Si bonded to H and 3 Cl", "eV": {"r²SCAN": -0.61, "HSE06": -0.57, "PBEsol": -0.69}, "initial-state_part_in_r²SCAN_eV": 0.58, "final-state_part_in_r²SCAN_eV": -1.19}], "in_r²SCAN": {"bader_charge_without_and_with_the_hole_e": [2.81, 2.16], "species'_gain_of_bader_electrons_with_the_hole": 0.1, "correction_for_the_hole's_images_already_included_eV": 3.75}}, {"line": "Cl 2p3/2", "atom": "Cl2", "which_is": "Cl in SiHCl3, bonded to Si, and to Ti of the surface", "atoms_like_it_with_itself": 2, "bond_lengths_ang": {"Si": [2.05], "surface Ti": [2.97]}, "height_over_the_clean_face's_outermost_heavy_atom_ang": 1.9, "binding_energy_eV": {"r²SCAN": 206.01, "HSE06": 206.04, "PBEsol": 205.9}, "shifts": [{"from": "free SiHCl3's Cl bonded to Si", "eV": {"r²SCAN": -0.59, "HSE06": -0.55, "PBEsol": -0.69}, "initial-state_part_in_r²SCAN_eV": 0.76, "final-state_part_in_r²SCAN_eV": -1.35}], "in_r²SCAN": {"bader_charge_without_and_with_the_hole_e": [-0.73, 0.01], "species'_gain_of_bader_electrons_with_the_hole": 0.09, "correction_for_the_hole's_images_already_included_eV": 3.67}}, {"line": "Cl 2p3/2", "atom": "Cl3", "which_is": "Cl in SiHCl3, bonded to Si", "atoms_like_it_with_itself": 1, "bond_lengths_ang": {"Si": [2.02]}, "height_over_the_clean_face's_outermost_heavy_atom_ang": 4.5, "binding_energy_eV": {"r²SCAN": 206.15, "HSE06": 206.19, "PBEsol": 206.07}, "shifts": [{"from": "free SiHCl3's Cl bonded to Si", "eV": {"r²SCAN": -0.45, "HSE06": -0.41, "PBEsol": -0.52}, "initial-state_part_in_r²SCAN_eV": 0.53, "final-state_part_in_r²SCAN_eV": -0.98}], "in_r²SCAN": {"bader_charge_without_and_with_the_hole_e": [-0.73, 0.05], "species'_gain_of_bader_electrons_with_the_hole": 0.08, "correction_for_the_hole's_images_already_included_eV": 3.97}}, {"line": "Ti 2p3/2", "atom": "Ti4", "which_is": "surface Ti bonded to 5 O, and to Cl of the species", "atoms_like_it_with_itself": 2, "bond_lengths_ang": {"O": [1.79, 1.83, 1.96, 1.96, 2.03], "species Cl": [2.97]}, "height_over_the_clean_face's_outermost_heavy_atom_ang": -0.8, "binding_energy_eV": {"r²SCAN": 463.29, "HSE06": 463.53, "PBEsol": 462.87}, "shifts": [{"from": "the substrate's own line", "eV": {"r²SCAN": -0.11, "HSE06": -0.17, "PBEsol": -0.11}, "initial-state_part_in_r²SCAN_eV": -0.33, "final-state_part_in_r²SCAN_eV": 0.22}], "in_r²SCAN": {"bader_charge_without_and_with_the_hole_e": [2.26, 2.06], "correction_for_the_hole's_images_already_included_eV": 3.15}}], "agreement_of_the_functionals": {"shifts_whose_sign_they_agree_on": 4, "shifts_whose_sign_they_disagree_on": 0, "their_mean_span": "0.11 eV, or 25% of the shifts' mean size"}, "clean_face's_top_atoms'_binding_energies_in_r²SCAN_eV": ["Ti bonded to 5 O, 0.9 Å deep: 463.26", "Ti bonded to 6 O, 1.4 Å deep: 463.46"], "structure": {"about": "In Å, with z along the outward normal. The atoms with lines are numbered, and the rest of the species and the slab's nearest atoms follow.", "cell_ang": [[11.325, 0.0, 0.0], [0.0, 10.247, 0.0], [0.0, 0.0, 28.0]], "atoms": ["Si1 0.00 0.00 0.00", "Cl2 -1.68 -1.02 -0.58", "Cl3 0.00 0.09 2.02", "Ti4 1.90 0.11 -3.32", "H 0.00 1.33 -0.60", "Cl 1.68 -1.02 -0.58", "O 1.91 1.07 -4.83", "O 1.88 1.73 -2.46", "O 0.00 -0.36 -3.18", "O 3.79 -0.39 -3.12", "O 1.89 -1.83 -3.91", "O -1.88 1.73 -2.46", "Ti 1.89 2.89 -3.88", "Ti -1.90 0.11 -3.32", "Ti 3.77 -2.23 -3.90", "Ti 0.00 -2.22 -3.92", "O -3.79 -0.39 -3.12", "O -1.89 -1.83 -3.91", "O 0.00 -3.39 -2.49"]}, "run_times": ["the ground state of a slab in VASP, in PBEsol and then r²SCAN and then HSE06, with its answer to a field (149 atoms): 6,257 s on 16 vCPUs (AMD EPYC).", "a core hole of a slab in VASP, in PBEsol and then r²SCAN and then HSE06, 4 runs (149 atoms): 1,940 to 4,225 s each on 16 vCPUs (AMD EPYC)."]}